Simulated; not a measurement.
{"formula": "K2HgReCl8", "space_group": "P2/m", "property": "magnetic ground state among collinear orders", "method": {"name": "r²SCAN+rVV10", "program": "dft", "known_error": "On insulators without a U in our tests, it told rightly whether a magnet has a net moment or is an antiferromagnet in 124 of 135, missed measured ordered moments by 0.4 μB on average, and gave an order to 9 of 22 that really have none. Its competing phases and elements may have used any of our builds. Put on one zero, their energies agreed within 0.13 meV per atom in nine of ten, but about one magnetic run in fifty ended in another state."}, "notes": ["The moments are spins alone, and a site's is that within a sphere whose radius is about 0.4 of its atom's shortest bond. That holds only a third to three quarters of a 4d or 5d ion's spin.", "A label such as Cl2 counts that element's sites, in the structure's order.", "The values with spin–orbit coupling rest on a further run, with no atom moved and the spins started along c. All the others leave it out.", "Without a U, the gap in r²SCAN+rVV10 of a compound with moments on an open d shell can be several times too narrow.", "With spin–orbit coupling a gap in r²SCAN+rVV10 is usually too narrow, so it needn't be nearer the real one than the gap without.", "The magnetic orders were compared without spin–orbit coupling, which is strong on Re, and can change which is lowest."], "caution": "Some of these results are doubtful; see the notes after them.", "structure": {"cell": {"a": 6.245, "b": 8.671, "c": 6.508, "beta": 95.54}, "sites": [["K", "2i", 0, 0.2595, 0], ["Hg", "1g", 0.5, 0, 0.5], ["Re", "1h", 0.5, 0.5, 0.5], ["Cl", "2m", 0.1745, 0, 0.2898], ["Cl", "2n", 0.1622, 0.5, 0.3079], ["Cl", "4o", 0.384, 0.3039, 0.718]], "relaxed_in": "r²SCAN+rVV10", "starting_structure": "a calculated one from the Alexandria database"}, "values": {"magnetic_order": "antiferromagnetic", "kind_of_order_is_decided_in_this_method": true, "net_moment_μB_per_formula_unit": 0.0, "site_moments_μB": {"Re": [1.79, -1.79], "Cl2": [0.06, -0.06], "Cl3": [0.05, -0.05]}, "with_spin_orbit": {"sizes_of_spin_moments_μB": {"Re": 1.75}}, "without_it_on_the_same_k_points": {"sizes_of_spin_moments_μB": {"Re": 1.79}}, "list_of_orders": [{"order": "the ground state's order (spins opposed in all of the Re–Re pairs at 6.24 Å, all at 6.51 Å and none at 8.67 Å)", "energy_meV_per_magnetic_atom": -5.8}, {"order": "spins opposed in all of the Re–Re pairs at 6.24 Å, all at 6.51 Å and all at 8.67 Å", "energy_meV_per_magnetic_atom": -5.3}, {"order": "spins opposed in all of the Re–Re pairs at 6.24 Å, none at 6.51 Å and none at 8.67 Å", "energy_meV_per_magnetic_atom": -3.8}, {"order": "spins opposed in all of the Re–Re pairs at 6.24 Å, none at 6.51 Å and all at 8.67 Å", "energy_meV_per_magnetic_atom": -3.2}, {"order": "parallel spins", "energy_meV_per_magnetic_atom": 0}]}, "ground_state": {"method": "r²SCAN+rVV10", "program": "dft", "energy_above_hull_meV_per_atom": 78}, "notes_on_the_results": {"notes": ["By their coarse meshes of k-points, the list's energies can be several meV off.", "Spins are opposed in all of the Re–Re pairs at 6.24 Å and in all at 6.51 Å. The spins form alternating (1 0 −1) layers, 4.7 Å apart. With its spins parallel, the net moment is 3.00 μB per formula unit, which counts the spin outside the spheres too.", "This is the lowest state found from nine collinear starts. The list's distances and energies, per Re, are from rougher runs with fewer k-points, on the structure relaxed from parallel spins. With the full k-points, and relaxed only where that promised a gain, this state lies 5.8 meV per Re below parallel spins. Relaxing this order promised next to no gain, so its structure is the one to which the parallel start relaxed. The list leaves out further states, from −2.3 up."]}}